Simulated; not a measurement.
{"formula": "Rb2ScV3F12", "space_group": "R-3m", "property": "band gap", "method": {"name": "HSE06, without phonons or spin–orbit coupling", "program": "dft", "known_error": "In our tests HSE06 and r²SCAN disagreed on which magnets are half-metals, as on Co₂MnSi and Co₂FeSi, and we have no test of one spin's gap against measurement."}, "notes": ["HSE06 exaggerates a metal's splitting of the spins, and can make a half-metal of one that really has no such gap, or no moments.", "The calculation keeps the crystal's symmetry, so it could miss a gap that needs orbitals or charges to order, or atoms to pair.", "The remaining notes are on the crystal's structure and ground state.", "r²SCAN+U can choose the wrong magnetic order, or give one to a crystal that really has none."], "caution": "The crystal's structure or ground state is in some doubt; see the notes after the results.", "structure": {"cell": {"a": 7.386, "c": 18.616}, "sites": [["Rb", "6c", 0, 0, 0.3851], ["Sc", "3a", 0, 0, 0], ["V", "9d", 0.5, 0, 0.5], ["F", "18h", 0.1306, 0.8694, 0.9404], ["F", "18h", 0.1315, 0.8685, 0.1918]], "relaxed_in": "r²SCAN+U (U = 1 eV on V)", "starting_structure": "a calculated one from the Alexandria database"}, "values": {"band_gap_eV": 0.0, "gap_of_one_spin_eV": 8.74, "sizes_of_the_largest_moments_within_atomic_spheres_μB": {"V": 2.02}}, "ground_state": {"method": "r²SCAN+U", "program": "dft", "energy_above_hull_meV_per_atom": 13, "band_gap_eV": 0.0, "magnetic_order": "ferromagnetic", "kind_of_order_is_decided_in_this_method": false}, "notes_on_the_results": {"notes": ["The bands touch, cross or nearly do, so any gap is under 0.05 eV.", "The band edges aren't followed once the gap has closed, so how far the bands overlap or have crossed is unknown.", "It is a half-metal in HSE06: the minority spin has a gap of 8.74 eV, with the Fermi level about 6.4 eV above the gap's lower edge.", "In r²SCAN+U it is a half-metal too.", "The remaining notes are on the crystal's structure and ground state.", "The magnetic order is undecided, since the lowest states are too close to rank with confidence.", "The ground state's Fermi level lies about 0.3 eV below a gap of about 1.7 eV, with 1 hole between them for every 18 atoms.", "The crystal comes out as a metal with its U, which suits insulators: a U favours moments, and an order of charges or orbitals that would open a gap can be missed."]}, "run_times": {"this_property": ["HSE06 single point with band energies (18 atoms, 4×4×4 k-mesh, bands at 2 k-points, spin-polarised): 1.7 min on 16 vCPUs (Intel Xeon).", "HSE06 single point with band energies (18 atoms, 4×4×4 k-mesh, bands at 2 k-points, spin-polarised): 67 s on 32 vCPUs (Intel Xeon).", "PBEsol+U single point, 2 runs (18 atoms, 2×2×2 k-mesh, spin-polarised): 9 s each on 4 vCPUs (Intel Xeon).", "PBEsol+U search for the lowest filling of the orbitals (18 atoms, 2×2×2 k-mesh, spin-polarised, light settings): 54 s on 4 vCPUs (Intel Xeon).", "Together these used 67 vCPU-minutes."]}}